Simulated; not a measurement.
{"formula": "NiHfAsO6", "space_group": "P4_2nm", "property": "magnetic ground state among collinear orders", "method": {"name": "r²SCAN+U (U = 2.4 eV on Ni)", "program": "dft", "known_error": "On oxides and halides with a U in our tests, it told rightly whether a magnet has a net moment or is an antiferromagnet in 158 of 184, missed measured ordered moments by 0.3 μB on average, and gave an order to 10 of 11 that really have none. Its competing phases and elements may have used any of our builds. Put on one zero, their energies agreed within 0.13 meV per atom in nine of ten, but about one magnetic run in fifty ended in another state."}, "notes": ["The moments are spins alone, and a site's is that within a sphere whose radius is about 0.4 of its atom's shortest bond.", "A label such as O1 counts that element's sites, in the structure's order.", "The values with spin–orbit coupling rest on a further run, with no atom moved and the spins started along c. All the others leave it out.", "In our tests on oxides, the gap in r²SCAN with a U missed measured ones by 0.5 eV on average, and was about as often too wide as too narrow."], "caution": "Some of these results are doubtful; see the notes after them.", "structure": {"cell": {"a": 4.616, "c": 8.863}, "sites": [["Ni", "2a", 0, 0, 0], ["Hf", "2a", 0, 0, 0.3298], ["As", "2a", 0, 0, 0.666], ["O", "4c", 0.1794, 0.1794, 0.8268], ["O", "4c", 0.1896, 0.1896, 0.5178], ["O", "4c", 0.2139, 0.2139, 0.1658]], "relaxed_in": "r²SCAN+U (U = 2.4 eV on Ni)", "starting_structure": "a calculated one from the Alexandria database"}, "values": {"magnetic_order": "ferromagnetic", "kind_of_order_is_decided_in_this_method": false, "net_moment_μB_per_formula_unit": 1.0, "magnetisation_T": 0.12, "site_moments_μB": {"Ni": 1.18, "O1": [-0.04, -0.1], "O3": [-0.01, -0.09]}, "with_spin_orbit": {"sizes_of_spin_moments_μB": {"Ni": 1.17}, "net_spin_moment_μB_per_formula_unit": 1.0}, "without_it_on_the_same_k_points": {"sizes_of_spin_moments_μB": {"Ni": 1.18}, "net_spin_moment_μB_per_formula_unit": 1.0}, "list_of_orders": [{"order": "parallel spins", "energy_meV_per_magnetic_atom": 0}, {"order": "spins opposed in all of the Ni–Ni pairs at 4.61 Å and half at 5.53 Å", "energy_meV_per_magnetic_atom": 5.0}, {"order": "spins opposed in none of the Ni–Ni pairs at 4.61 Å and half at 5.53 Å", "energy_meV_per_magnetic_atom": 12.7}, {"order": "spins opposed in none of the Ni–Ni pairs at 4.61 Å and all at 5.53 Å", "energy_meV_per_magnetic_atom": 21}]}, "ground_state": {"method": "r²SCAN+U", "program": "dft", "energy_above_hull_meV_per_atom": 156}, "notes_on_the_results": {"notes": ["By their coarse meshes of k-points, the list's energies can be several meV off.", "The magnetic order is undecided, since the lowest states are too close to rank with confidence. One of them has opposed spins and no net moment, and the values are for another.", "This is the lowest state found from eight collinear starts. The list's distances and energies, per Ni, are from rougher runs with fewer k-points, on the structure to which parallel spins first relaxed. With the two compared states relaxed and with the full k-points, the best other state of short period (spins opposed in none of the pairs at 4.61 Å and all at 5.53 Å) lies 4.0 meV per Ni higher. An order that turns over less often, as with two layers up and two down, or unevenly, as with one spin in four, lies closer to parallel spins, at +2.0 meV per Ni with the full k-points, but isn't counted as the best other state. The list leaves out further states, from +15.8 up.", "Parallel spins gain 19.3 meV per Ni by a distortion that changes the crystal's symmetry, to which an opposed order led, and the comparison allows for that.", "A distortion to a lower symmetry strains the crystal by up to 1.1% and shifts atoms by up to 0.07 Å, which is averaged out in the structure that is given. Before that averaging, Ni has 6 O at 1.90 to 2.12 Å.", "The electrons with a U may settle in several states, and this is the lowest that a search found in this cell."]}}